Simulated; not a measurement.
{"formula": "RbMgNpBr6", "space_group": "P-31c", "property": "effective masses", "method": {"name": "r²SCAN+rVV10 without spin–orbit coupling or phonons, as the bare bands' conductivity masses, averaged over each edge's carriers at 300 K", "program": "The DFT code and BoltzTraP2 26.3.1"}, "notes": ["A carrier's mass is the harmonic mean over directions.", "The distance to the next band is the least at one k-point, among the states within 0.1 eV of the edge.", "A density-of-states mass is that of one band with both spins which would hold as many carriers.", "Spin–orbit coupling splits a degenerate valence top, and can make the holes' density-of-states mass lighter.", "The moments are held in their order, which a real crystal may have lost at 300 K. Another order, even of nearly the same energy, can halve or double a heavy mass.", "Values are capped at 50 mₑ. A heavier mass is only rough, and the interpolation's noise can make it far too light.", "In reality an actinide's 5f bands are much changed by spin–orbit coupling and by correlation, which are left out, so the figures for any edge that is made of them are only a rough guide.", "Coordinates of k are in the reciprocal axes of the conventional cell.", "The remaining notes are on the crystal's structure and ground state.", "A partly filled 5f shell has several states in r²SCAN, and a calculation can end in one that is up to 0.1 eV per atom above the lowest, with another gap and another ranking of the magnetic orders.", "The ground state's moments on neptunium are the spins alone, without the orbital moments that spin–orbit coupling brings. The real moments on neptunium, and their order, may be quite different, or they may vanish.", "r²SCAN puts the filled 5f levels of neptunium too high and the empty ones too low, so the real gap may be much wider than r²SCAN's, as it was by 1.5 to 2 eV in our tests of three dioxides.", "With spin–orbit coupling a gap in r²SCAN+rVV10 is usually too narrow, so it needn't be nearer the real one than the gap without.", "r²SCAN+rVV10 can choose the wrong magnetic order, or give one to a crystal that really has none."], "caution": "Some of these results are doubtful; see the notes after them.", "structure": {"cell": {"a": 7.297, "c": 14.19}, "sites": [["Rb", "2b", 0, 0, 0], ["Mg", "2c", "1/3", "2/3", 0.25], ["Np", "2d", "2/3", "1/3", 0.25], ["Br", "12i", 0.0229, 0.3841, 0.139]], "relaxed_in": "r²SCAN+rVV10", "starting_structure": "a calculated one from the Alexandria database"}, "values": {"electron_mass_mₑ": "over 50", "electron_masses_by_direction_mₑ": {"in the ab plane": "over 50", "along c": "over 50"}, "electron_density_of_states_mass_mₑ": 22, "effective_density_of_conduction_states_at_300_K_per_cm3": 2.6e+21, "conduction_bottom_at": "near k = (0.67, −0.33, 0.44)", "distance_to_the_next_conduction_band_of_its_spin_eV": 0.0, "distance_to_the_conduction_bottom_of_the_other_spin_eV": 0.84, "hole_mass_mₑ": 30, "hole_masses_by_direction_mₑ": {"in the ab plane": 20, "along c": "over 50"}, "hole_density_of_states_mass_mₑ": 13, "effective_density_of_valence_states_at_300_K_per_cm3": 1.2e+21, "valence_top_at": "Γ", "distance_to_the_next_valence_band_of_its_spin_eV": 0.0, "distance_to_the_valence_top_of_the_other_spin_eV": 2.06}, "ground_state": {"method": "r²SCAN+rVV10", "program": "dft", "energy_above_hull_meV_per_atom": 68, "magnetic_order": "ferromagnetic", "kind_of_order_is_decided_in_this_method": false}, "notes_on_the_results": {"notes": ["Electrons, whose edge lies at a point near k = (0.67, −0.33, 0.44): 92 mₑ in the ab plane and 2500 along c, with a harmonic mean of 140. Their density-of-states mass, that of one band with both spins which would hold as many carriers as all their valleys do, is 22.2 mₑ. Two bands of one spin meet at the edge, to within 5 meV. The other spin's edge lies about 0.84 eV higher.", "Holes, whose edge lies at Γ: 20.5 mₑ in the ab plane and 770 along c, with a harmonic mean of 30.3. Their density-of-states mass, that of one band with both spins which would hold as many carriers as all their valleys do, is 13.2 mₑ. Two bands of one spin meet at the edge, to within 5 meV. The other spin's edge lies about 2.06 eV lower.", "The gap of these bands, 1.96 eV, is well under HSE06's, 3.83, so their edges may be other states than the real ones, or have other shapes.", "The remaining notes are on the crystal's structure and ground state.", "The magnetic order is undecided, since the lowest states are too close to rank with confidence. The spins lie 7.3 Å or more apart and hardly couple, so they would be paramagnetic at all but the lowest temperatures."], "on_the_method": {"known_error": "We have no test on magnets or on bands as narrow as its electrons' and holes', whose masses depend strongly on the functional, and whose real carriers often hop as small polarons."}}, "run_times": {"this_property": ["r²SCAN+rVV10 single point with band energies, 5 runs (18 atoms, 75 k-points, spin-polarised): from 60 s (bands at 1 k-point) to 5.9 min (bands at 320 k-points) on 16 vCPUs (Intel Xeon), summing to 14 min.", "BoltzTraP2, band interpolation and Boltzmann transport (18 atoms, 14 bands, 32 irreducible k-points): 3 s on 4 vCPUs (Intel Xeon).", "Together these used 3.8 vCPU-hours."]}}